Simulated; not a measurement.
{"formula": "KTi2Cl6", "space_group": "C2/m", "property": "band gap", "method": {"name": "HSE06, without phonons or spin–orbit coupling", "program": "dft", "known_error": "In our tests on 44 magnetic insulators of 3d metals, HSE06 missed the measured gap, mostly an edge of absorption, by 0.7 eV on average, and was usually too wide."}, "notes": ["HSE06 can hold up moments and open a false gap in a compound that is really a metal, as many with one d electron or a mixed valence are.", "Coordinates of k are in the reciprocal axes of the conventional cell.", "The remaining notes are on the crystal's structure and ground state.", "r²SCAN+U+rVV10 can choose the wrong magnetic order, or give one to a crystal that really has none.", "A U can give moments to a compound with one d electron that really has none, as it does the metal SrVO₃, and VO₂, whose ions really pair.", "With a U, an order of the d orbitals can distort a crystal far more than it really does."], "caution": "The crystal's structure or ground state is in some doubt; see the notes after the results.", "values": {"band_gap_eV": 0.98, "gap_type": "direct", "valence_top_at": "zone-boundary point k = (0, 0, 0.5)", "conduction_bottom_at": "zone-boundary point k = (0, 0, 0.5)", "least_direct_gap_eV": 0.98, "sizes_of_the_largest_moments_within_atomic_spheres_μB": {"Ti": 1.18}}, "structure": {"cell": {"a": 6.406, "b": 10.778, "c": 7.021, "beta": 90.55}, "sites": [["K", "2a", 0, 0, 0], ["Ti", "4h", 0, 0.341, 0.5], ["Cl", "4i", 0.369, 0, 0.7194], ["Cl", "8j", 0.1727, 0.176, 0.305]], "relaxed_in": "r²SCAN+U+rVV10 (U = 1.4 eV on Ti)", "starting_structure": "a calculated one from the Alexandria database"}, "ground_state": {"method": "r²SCAN+U+rVV10", "program": "dft", "energy_above_hull_meV_per_atom": 7, "band_gap_eV": 0.57, "magnetic_order": "ferromagnetic", "kind_of_order_is_decided_in_this_method": false}, "notes_on_the_results": {"notes": ["Both edges belong to the majority spin.", "The remaining notes are on the crystal's structure and ground state.", "The crystal's relaxation began in space group P-31m with 9 atoms in the primitive cell, and didn't keep that symmetry.", "The magnetic order is undecided, since the lowest states are too close to rank with confidence."]}, "run_times": {"this_property": ["HSE06 single point with band energies, 2 runs (9 atoms, 32 k-points, bands at 4 k-points, spin-polarised): 13 to 63 s each on 16 vCPUs.", "PBEsol+U single point, 2 runs (9 atoms, 12 k-points, spin-polarised): 4 s each on 4 vCPUs (AMD EPYC).", "PBEsol+U search for the lowest filling of the orbitals (9 atoms, 12 k-points, spin-polarised, light settings): 41 s on 4 vCPUs (AMD EPYC).", "Together these used 24 vCPU-minutes."]}}